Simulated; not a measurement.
{"formula": "Sr2Ni3AgSb4", "space_group": "P-4m2", "property": "optical response and colour of a metal", "method": {"name": "r²SCAN", "program": "dft", "known_error": "In our tests on 21 metals, its reflectance near 633 nm missed the measured one by 4 percentage points in the median, but by 19 to 28 in copper, TiN and AuAl₂, and in an earlier test by 38 in VN."}, "notes": ["The spectrum is that of independent particles, without local fields or spin–orbit coupling. The free electrons' damping isn't calculated, but taken as 0.1 eV. The transitions between bands are smeared by 0.1 eV, and their lifetimes, which would smooth peaks and dips, are left out.", "A reflectance is a flat surface's at normal incidence, and the colour is that of its mirror reflection in daylight. They and ε are means over polarisations. The film is free-standing and has that mean ε, and the sunlight is AM1.5G. The sphere is far smaller than the wavelength, and a value for a range is a mean over photon energy. The dip is the lowest clear local minimum from 390 to 750 nm, and its place is only rough.", "The lowest plasmon is taken as the first energy at which ε₁ rises through zero with an ε₂ under 2, or under 5 if that zero is sharp. The strongest peak of energy loss can lie far higher. Over 8 eV ε₁ often grazes zero, so the plasmon can be many eV wide, and another zero could have counted. Its energy hasn't been tested against measurement."], "values": {"unscreened_plasma_energy_of_free_electrons_eV": 3.87, "least_unscreened_plasma_energy_over_polarisations_eV": 3.29, "polarisation_of_plasmon_and_onset": "across c", "lowest_plasmon_eV": 13.8, "interband_onset_eV": null, "reflectance_percent": {"450 nm": 37, "550 nm": 29, "633 nm": 41, "650 nm": 45}, "permittivity_at_633_nm": {"ε1": -1.6, "ε2": 6.7}, "dip_in_reflectance": {"wavelength_nm": 530, "reflectance_percent": 28}, "interband_ε2": {"0.5 eV": 59, "0.75 eV": 44, "1 eV": 26, "1.25 eV": 16, "1.5 eV": 12, "2 eV": 6.3, "3 eV": 10, "5 eV": 8.0}, "plasmonic_quality_−ε1/ε2_at_633_nm": 0.24, "colour_CIELAB": {"L*": 63, "a*": 12, "b*": -6, "C*": 14}, "sunlight_absorbed_by_an_opaque_piece_percent": 46, "daylight_through_a_10_nm_film_percent": 53, "width_of_hyperbolic_range_eV": 0.0, "absorption_of_a_small_sphere_in_water_um2_per_um3": {"400 to 700 nm": 21, "700 to 1350 nm": 9.0}, "mean_interband_ε2_from_800_to_2500_nm": 29}, "structure": {"cell": {"a": 4.565, "c": 10.47}, "sites": [["Sr", "2g", 0, 0.5, 0.2486], ["Ni", "1a", 0, 0, 0], ["Ni", "2g", 0, 0.5, 0.6149], ["Ag", "1b", 0.5, 0.5, 0], ["Sb", "1c", 0.5, 0.5, 0.5], ["Sb", "1d", 0, 0, 0.5], ["Sb", "2g", 0, 0.5, 0.8578]], "relaxed_in": "r²SCAN", "starting_structure": "a calculated one from the Alexandria database"}, "ground_state": {"method": "r²SCAN", "program": "dft", "energy_above_hull_meV_per_atom": 56, "magnetic_order": "none"}, "notes_on_the_results": {"notes": ["The free electrons' plasma energy is 3.87 eV (4.1 across c and 3.3 along c). The plasmon is given for light polarised across c, where the crystal conducts best. That polarisation's ε₁ first rises through zero at 2.08 eV, but with an ε₂ of 6.9 that is too damped to count as a plasmon. The lowest zero that is sharp, or has little loss, is the plasmon at 13.80 eV.", "Up to 8 eV, the mean ε₂ of the transitions between bands has a local peak of 12 at 3.8 eV. For light polarised across c, the ε₂ of the transitions between bands is already over 1 at 0.3 eV, the lowest energy that is looked at, so no onset is given. A clear window, in which it stays under 1 just above the plasmon, is looked for only where the plasmon lies under 5 eV.", "At 633 nm, depending on the polarisation, it reflects 43% across c and 37% along c, a contrast of 6 points.", "Between 0.5 and 5 eV, a small sphere of it in water absorbs with its most prominent peak at 1.96 eV, where its cross-section for each volume is 29 μm² per μm³ and ε is −0.91 + 5.9i for the polarisation that absorbs most. By 5 eV that cross-section has risen further, to 53. The sphere's plasmon needs ε₁ near −3.5 and a small ε₂.", "From 4.67 eV to 5.65 eV, ε₁ is negative for one polarisation and positive for another, and that is the widest of several such stretches. But to count as hyperbolic it has to be larger in size than ε₂ in both, and no such range is 0.05 eV wide. Within that stretch it comes nearest at 5.30 eV, where ε is −1.7 + 8.2i across c and 1.5 + 7.5i along c."]}, "run_times": {"this_property": ["r²SCAN single point with independent-particle optics (10 atoms, 294 k-points, 147-point k-mesh for the optics, 165 bands, k·p interpolation between the k-points): 2.1 min on 4 vCPUs (AMD EPYC)."]}}